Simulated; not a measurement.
{"formula": "Ca5Ir3O12", "space_group": "P-62m", "property": "vacancy", "of": {"defect": "Ir vacancy", "ends_as": "Ca on Ir's site, 3.9 Å from a vacancy of Ca", "charge": 0}, "method": {"name": "r²SCAN supercell, relaxed in a fixed cell", "program": "dft", "known_error": "In 25 pure metals the vacancy's energy was 0.3 eV from the measured one on average and up to 1.1 eV off; no alloy or metallic compound was checked, and of magnetic compounds only two oxides, whose O vacancies were 0.3 and 0.9 eV too high."}, "notes": ["Those differ slightly, which adds to the error of any difference between the runs, and can by itself fail a check.", "It is in a ferrimagnetic supercell of 60 atoms that repeats every 9.4 Å.", "In the compound the chemical potential of Ir is at most its element's, and wherever it is lower, the vacancy costs less by as much.", "The values leave out spin–orbit coupling.", "The remaining notes are on the crystal's structure and ground state.", "Without a U, r²SCAN can turn an insulating oxide or halide with moments into a metal.", "The magnetic orders were compared without spin–orbit coupling, which is strong on Ir, and can change which is lowest.", "r²SCAN can give a metal moments that are too large, or that the real one lacks, and can choose the wrong order."], "caution": "Some of these results are doubtful; see the notes after them.", "values": {"formation_energy_with_its_atom_put_in_its_element_eV": 3.7, "the_same_with_no_atom_moved_eV": 7.99, "element_as": "fcc Ir (space group Fm-3m)", "change_of_net_moment_muB": 1.0}, "structure": {"cell": {"a": 9.393, "c": 3.205}, "sites": [["Ca", "2c", "1/3", "2/3", 0], ["Ca", "3f", 0.285, 0, 0], ["Ir", "3g", 0.6683, 0, 0.5], ["O", "3f", 0.538, 0, 0], ["O", "3f", 0.8017, 0, 0], ["O", "6k", 0.2058, 0.4452, 0.5]], "relaxed_in": "r²SCAN", "starting_structure": "a calculated one from the Open Quantum Materials Database"}, "ground_state": {"method": "r²SCAN", "program": "dft", "energy_above_hull_meV_per_atom": 0, "magnetic_order": "ferrimagnetic", "kind_of_order_is_decided_in_this_method": false}, "notes_on_the_results": {"notes": ["A magnetic order or a slight distortion makes its Ir atoms unlike, and this is the cheapest that was calculated.", "Relaxing moves the nearest atoms: 6 O by 0.18 to 0.43 Å outwards. One Ca atom moves into the empty site and leaves its own, so the defect is an antisite, 3.9 Å from a vacancy of Ca. The distances that shorten by 0.4 Å or more, to under 3.6 Å, are 2 Ca–O from 4.44 to 2.16 Å, 1 Ca–O from 3.99 to 2.27 Å, 2 Ca–Ca from 5.86 to 3.44 Å, 2 Ca–Ca from 4.66 to 3.45 Å, 2 Ca–Ca from 6.68 to 3.46 Å, 1 Ca–Ir from 3.94 to 3.21 Å and 4 more, which may include new bonds.", "The defect shifts the Fermi level of so small a cell, so the energy can lie 0.5 eV above a lone defect's.", "A learned potential (PET-OMat) gave DFT its first guesses, and found no other low minimum by pushing the atoms around this vacancy. The potential also relaxed nearby atoms of other elements into the empty site. Only its lowest result was a further starting structure for DFT, with one Ca moved in from 3.9 Å away, though the nearest Ca lies at 3.3 Å. That led to the lowest form. No run began with a new bond between the anions around the site that the Ca left, which might lower the form with the moved Ca. A form with the site still empty could persist behind a barrier, which wasn't calculated. Such a starting structure might lower another site too. Such a search can miss a still lower form. Also relaxed: Ir from its first guess, 0.82 eV higher (its largest move is O's 0.55 Å); another Ir, 0.83 eV higher (its largest move is O's 0.55 Å). Part of that comparison is only on the relaxation's coarser k-points.", "The remaining notes are on the crystal's structure and ground state.", "The magnetic order is undecided, since the lowest states are too close to rank with confidence."]}, "run_times": {"this_property": ["The learned potential PET-OMat, relaxations of a supercell with a vacancy (59 atoms, 2 defect positions): 70 s on 16 vCPUs (AMD EPYC).", "r²SCAN relaxation in a fixed cell, 4 runs (59 atoms, 3×3×3 k-mesh, spin-polarised): from 7.5 min to 17 min (both of those: 8 steps) on 16 vCPUs, summing to 45 min.", "r²SCAN single point, 4 runs (spin-polarised): from 92 s (20 atoms, 648 k-points) to 11 min (59 atoms, 6×6×6 k-mesh) on 16 vCPUs, summing to 17 min.", "r²SCAN single point (20 atoms, 81 k-points, spin-polarised): 40 s on 4 vCPUs (AMD EPYC).", "r²SCAN relaxation in a fixed cell, 2 runs (3×3×3 k-mesh, spin-polarised, 5 steps): 4.3 min (59 atoms) and 11 min (60 atoms) on 16 vCPUs (Intel Xeon).", "r²SCAN single point (59 atoms, 6×6×6 k-mesh, spin-polarised): 12 min on 16 vCPUs (Intel Xeon).", "r²SCAN single point (59 atoms, 3×3×3 k-mesh, spin-polarised): 4.3 min on 4 vCPUs (Intel Xeon).", "Together these used 24 vCPU-hours.", "Its runs, timed or not, include those on the perfect crystal, but not any shared ones behind its element's energy.", "Besides those, the learned potential PET-OMat, relaxations with an atom of another element moved into the empty site: 6 min on 16 vCPUs (AMD EPYC), for 64 vacancies at once."]}}